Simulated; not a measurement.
{"formula": "Co3B", "space_group": "I-4", "property": "magnetic ground state among collinear orders", "method": {"name": "r²SCAN", "program": "dft", "known_error": "On metals of V to Ni other than oxides and halides in our tests, it told rightly whether a magnet has a net moment or is an antiferromagnet in 82 of 96, made strong magnets' net moments 14% too large on average, and gave moments to 13 of 22 that have no magnetic order. Its competing phases and elements may have used any of our builds. Put on one zero, their energies agreed within 0.13 meV per atom in nine of ten, but about one magnetic run in fifty ended in another state."}, "notes": ["The moments are spins alone, and a site's is that within a sphere whose radius is about 0.4 of its atom's shortest bond.", "A label such as Co1 counts that element's sites, in the structure's order.", "Moments that are too large can reverse the polarisation's sign, as they do in iron.", "r²SCAN puts the magnetic metals Cr, Fe and Co too low in energy beside many of their compounds, so one that has been made can seem unstable, most of all where that element is among its competing phases.", "In our tests r²SCAN made most magnetic metals' net moments too large, a few by over half. A weak moment can be several times too large, and even a large one may not be real."], "caution": "Some of these results are doubtful; see the notes after them.", "values": {"magnetic_order": "ferromagnetic", "kind_of_order_is_decided_in_this_method": true, "net_moment_μB_per_formula_unit": 4.52, "magnetisation_T": 1.43, "site_moments_μB": {"Co1": 1.4, "Co2": 1.77, "Co3": 1.65, "B": -0.1}, "spin_polarisation_at_fermi_level_percent": -61, "list_of_orders": [{"order": "parallel spins", "energy_meV_per_magnetic_atom": 0}, {"order": "spins opposed in none of the Co1–Co3 pairs at 2.36 Å, none of the Co2–Co3 pairs at 2.39 Å, all of the Co1–Co3 pairs at 2.41 Å and none at 2.45 Å", "energy_meV_per_magnetic_atom": 89}, {"order": "spins opposed in none of the Co1–Co3 pairs at 2.36 Å, none of the Co2–Co3 pairs at 2.39 Å, none of the Co1–Co3 pairs at 2.41 Å and all at 2.45 Å", "energy_meV_per_magnetic_atom": 139}]}, "measured": ["Measured on Co3B (Fe3C type, Pnma): saturation moment per atom 0.833 μB.", "Measured on Co3B (Pnma): saturation moment per atom 0.84 μB (printed per 3d atom).", "Measured on Co3B (Fe3C type, Pnma): saturation moment per atom 0.84 μB (bulk magnetic measurements)."], "structure": {"cell": {"a": 8.423, "c": 4.139}, "sites": [["Co", "8g", 0.0275, 0.1401, 0.2343], ["Co", "8g", 0.0835, 0.6088, 0.006], ["Co", "8g", 0.1743, 0.7183, 0.5054], ["B", "8g", 0.0405, 0.2059, 0.7374]], "relaxed_in": "r²SCAN", "starting_structure": "a guess, made by putting other elements into another crystal's structure, and relaxing or resizing it with learned potentials"}, "ground_state": {"method": "r²SCAN", "program": "dft", "energy_above_hull_meV_per_atom": 38}, "notes_on_the_results": {"notes": ["By their coarse meshes of k-points, the list's energies can be several meV off.", "The polarisation is averaged over about 0.1 eV, and is negative since it favours the minority spin.", "This is the lowest state found from 17 collinear starts. The list's distances and energies, per Co, are from rougher runs with fewer k-points, on the structure relaxed from parallel spins. With the two compared states relaxed and with the full k-points, the best other state lies 80 meV per Co higher. The list leaves out further states, from +146 up."]}}